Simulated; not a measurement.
{"formula": "RbCrSn2Cl8", "space_group": "P-1", "property": "refractive index and optical absorption", "method": {"name": "r²SCAN+U+rVV10 by independent particles, moved to HSE06's gap, without excitons, local fields, phonons or spin–orbit coupling", "program": "dft", "known_error": "We have no test on magnets, and in our tests on 54 other crystals with direct gaps over 1.2 eV, it missed the refractive index measured below the gap by 3% on average."}, "notes": ["In a magnet one shift for all transitions is crude, and those within an ion's own shell, which colour many such crystals, are missing.", "The onsets share the error of HSE06's gap. In our tests on 44 magnetic insulators of 3d metals, HSE06 missed the measured gap, mostly an edge of absorption, by 0.7 eV on average, and was usually too wide.", "The remaining notes are on the crystal's structure and ground state.", "In our tests on five chlorides and bromides, the gap in r²SCAN with a U was up to 1.5 eV too narrow.", "r²SCAN+U+rVV10 can choose the wrong magnetic order, or give one to a crystal that really has none."], "caution": "Some of these results are doubtful; see the notes after them.", "structure": {"cell": {"a": 6.726, "b": 6.428, "c": 8.126, "alpha": 71.44, "beta": 88.44, "gamma": 88.95}, "sites": [["Rb", "1a", 0, 0, 0], ["Cr", "1g", 0, 0.5, 0.5], ["Sn", "2i", 0.4565, 0.4677, 0.2658], ["Cl", "2i", 0.0522, 0.3969, 0.2442], ["Cl", "2i", 0.2415, 0.7724, 0.3865], ["Cl", "2i", 0.2469, 0.2482, 0.6406], ["Cl", "2i", 0.4456, 0.7681, 0.9706]], "relaxed_in": "r²SCAN+U+rVV10 (U = 1 eV on Cr)", "starting_structure": "a calculated one from the Alexandria database"}, "values": {"refractive_index_at_long_wavelengths": 1.95, "electronic_permittivity": 3.79, "refractive_index_at_589_nm": 2.01, "refractive_index_at_589_nm_by_polarisation": {"nearly perpendicular to the ac plane": 1.96, "at 41° from c": 2.02, "at 42° from a": 2.05}, "birefringence_at_long_wavelengths": 0.074, "birefringence_at_589_nm": 0.086, "abbe_number": 20, "onset_of_direct_absorption_at_1_per_μm_eV": 3.22, "onset_above_band_gap_eV": 0.32, "onset_of_direct_absorption_at_10_per_μm_eV": 4.51, "direct_absorption_at_589_nm_per_μm": 0, "efficiency_of_an_ideal_solar_cell_0.5_μm_thick_by_direct_absorption_percent": 1.8}, "ground_state": {"method": "r²SCAN+U+rVV10", "program": "dft", "energy_above_hull_meV_per_atom": 23, "magnetic_order": "antiferromagnetic"}, "notes_on_the_results": {"notes": ["Every transition is moved up by 0.88 eV, which makes the least direct gap 3.00 eV, as in HSE06. The band gap in HSE06 is 2.90 eV, and without phonons nothing is absorbed between the two.", "The transition across r²SCAN+U+rVV10's least direct gap is forbidden or nearly so: its Kane energy 2|p|²/m is under 0.01 eV. The first transition at that point whose mean Kane energy is 1 eV or more lies 1.80 eV higher.", "Some polarisation reaches 1 per μm at 3.16 eV, but from 3.79 to 4.12 eV none does, and only at 4.30 eV do they all. The first polarisation lies at 44° from c and the last nearly perpendicular to the ac plane, 47° apart. In between, the strongest absorption falls back to 0.00 per μm, at 3.96 eV.", "Up to 10 eV, the mean ε₂, smoothed by 0.1 eV, has peaks of 0.14 at 3.5 eV, 2.4 at 4.8 eV and 6.9 at 6.5 eV.", "Sunlight (AM1.5G) offers 2.4 mA/cm² above the band gap of 2.90 eV, of which a film 500 nm thick on a mirror, with no reflection at its front, absorbs 0.8 by direct transitions. With only the radiative loss of a perfect absorber with that gap, a film's efficiency would be 1.8%.", "A weaker band lies below the main absorption, and the onset at 1 per μm may be either's."]}, "run_times": {"this_property": ["HSE06 single point with band energies (24 atoms, 12 k-points, bands at 7 k-points, spin-polarised): 1.8 min on 32 vCPUs (Intel Xeon).", "r²SCAN+U+rVV10 single point with independent-particle optics (24 atoms, 72 k-points, 36-point k-mesh for the optics, 235 bands, k·p interpolation between the k-points, spin-polarised): 7.5 min on 16 vCPUs (Intel Xeon).", "r²SCAN+U+rVV10 single point with independent-particle optics (24 atoms, 72 k-points, 1 k-point for the optics, 54 empty bands, spin-polarised): 3.5 min on 16 vCPUs (Intel Xeon).", "Together these used 3.9 vCPU-hours."]}}